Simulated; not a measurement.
{"formula": "C9H16N2O3", "space_group": "P-1", "property": "electric field gradients and quadrupole couplings", "method": {"name": "r²SCAN+rVV10", "program": "dft", "known_error": "In our tests on 74 crystals, 83 quadrupole couplings of various elements lay typically 10% from the measured ones, and within 25% four times in five, though small ones can be far off."}, "notes": ["The gradients are for atoms at rest. Vzz is the tensor's principal value of largest size. A coupling is the size of eQVzz/h, for the isotope's tabulated quadrupole moment Q (Stone, IAEA, INDC(NDS)-0833, 2021). A site's number counts its element's sites in the structure's order.", "Our tests had no ²H, and no ¹⁴N in a molecule. Where water or a CH₃, NH₃ or NH₄ group turns, a measured coupling is an average, and can be far smaller.", "The remaining notes are on the crystal's structure and ground state.", "In a crystal of molecules, the gap in r²SCAN+rVV10 was typically 35 to 45% narrower than by G₀W₀ in our tests."], "caution": "Some of these results are doubtful; see the notes after them.", "values": {"sites": {"C1": {"Vzz_1e21_V_per_m2": -2.41, "asymmetry": 0.2}, "C2": {"Vzz_1e21_V_per_m2": -2.33, "asymmetry": 0.6}, "C3": {"Vzz_1e21_V_per_m2": 4.0, "asymmetry": 0.17}, "C4": {"Vzz_1e21_V_per_m2": 1.42, "asymmetry": 0.16}, "C5": {"Vzz_1e21_V_per_m2": -2.23, "asymmetry": 0.68}, "C6": {"Vzz_1e21_V_per_m2": 4.13, "asymmetry": 0.19}, "C7": {"Vzz_1e21_V_per_m2": 1.18, "asymmetry": 0.44}, "C8": {"Vzz_1e21_V_per_m2": 0.97, "asymmetry": 0.52}, "C9": {"Vzz_1e21_V_per_m2": 2.63, "asymmetry": 0.89}, "H1": {"Vzz_1e21_V_per_m2": 2.64, "asymmetry": 0.09, "isotope": "2H", "quadrupole_coupling_size_MHz": 0.182, "highest_NQR_line_MHz": 0.141}, "H2": {"Vzz_1e21_V_per_m2": 2.66, "asymmetry": 0.05, "isotope": "2H", "quadrupole_coupling_size_MHz": 0.184, "highest_NQR_line_MHz": 0.14}, "H3": {"Vzz_1e21_V_per_m2": 2.76, "asymmetry": 0.09, "isotope": "2H", "quadrupole_coupling_size_MHz": 0.191, "highest_NQR_line_MHz": 0.147}, "H4": {"Vzz_1e21_V_per_m2": 2.62, "asymmetry": 0.07, "isotope": "2H", "quadrupole_coupling_size_MHz": 0.181, "highest_NQR_line_MHz": 0.139}, "H5": {"Vzz_1e21_V_per_m2": 2.35, "asymmetry": 0.12, "isotope": "2H", "quadrupole_coupling_size_MHz": 0.163, "highest_NQR_line_MHz": 0.127}, "H6": {"Vzz_1e21_V_per_m2": 2.57, "asymmetry": 0.04, "isotope": "2H", "quadrupole_coupling_size_MHz": 0.178, "highest_NQR_line_MHz": 0.135}, "H7": {"Vzz_1e21_V_per_m2": 2.71, "asymmetry": 0.08, "isotope": "2H", "quadrupole_coupling_size_MHz": 0.188, "highest_NQR_line_MHz": 0.144}, "H8": {"Vzz_1e21_V_per_m2": 2.77, "asymmetry": 0.05, "isotope": "2H", "quadrupole_coupling_size_MHz": 0.192, "highest_NQR_line_MHz": 0.146}, "H9": {"Vzz_1e21_V_per_m2": 2.56, "asymmetry": 0.09, "isotope": "2H", "quadrupole_coupling_size_MHz": 0.177, "highest_NQR_line_MHz": 0.136}, "H10": {"Vzz_1e21_V_per_m2": 2.78, "asymmetry": 0.04, "isotope": "2H", "quadrupole_coupling_size_MHz": 0.192, "highest_NQR_line_MHz": 0.146}, "H11": {"Vzz_1e21_V_per_m2": 2.78, "asymmetry": 0.03, "isotope": "2H", "quadrupole_coupling_size_MHz": 0.192, "highest_NQR_line_MHz": 0.146}, "H12": {"Vzz_1e21_V_per_m2": 2.78, "asymmetry": 0.05, "isotope": "2H", "quadrupole_coupling_size_MHz": 0.192, "highest_NQR_line_MHz": 0.147}, "H13": {"Vzz_1e21_V_per_m2": 2.7, "asymmetry": 0.02, "isotope": "2H", "quadrupole_coupling_size_MHz": 0.187, "highest_NQR_line_MHz": 0.141}, "H14": {"Vzz_1e21_V_per_m2": 2.62, "asymmetry": 0.04, "isotope": "2H", "quadrupole_coupling_size_MHz": 0.181, "highest_NQR_line_MHz": 0.138}, "H15": {"Vzz_1e21_V_per_m2": 2.81, "asymmetry": 0.03, "isotope": "2H", "quadrupole_coupling_size_MHz": 0.194, "highest_NQR_line_MHz": 0.147}, "H16": {"Vzz_1e21_V_per_m2": 2.16, "asymmetry": 0.19, "isotope": "2H", "quadrupole_coupling_size_MHz": 0.149, "highest_NQR_line_MHz": 0.119}, "O1": {"Vzz_1e21_V_per_m2": -12.6, "asymmetry": 0.69, "isotope": "17O", "quadrupole_coupling_size_MHz": 7.82, "highest_NQR_line_MHz": 2.18}, "O2": {"Vzz_1e21_V_per_m2": 11.7, "asymmetry": 0.93, "isotope": "17O", "quadrupole_coupling_size_MHz": 7.27, "highest_NQR_line_MHz": 1.95}, "O3": {"Vzz_1e21_V_per_m2": 12.9, "asymmetry": 0.39, "isotope": "17O", "quadrupole_coupling_size_MHz": 7.99, "highest_NQR_line_MHz": 2.33}, "N1": {"Vzz_1e21_V_per_m2": -4.64, "asymmetry": 0.07, "Vzz_axis": "at 89° to its shortest bond (to C)", "isotope": "14N", "quadrupole_coupling_size_MHz": 2.29, "highest_NQR_line_MHz": 1.76}, "N2": {"Vzz_1e21_V_per_m2": -4.1, "asymmetry": 0.08, "Vzz_axis": "at 90° to its shortest bond (to C)", "isotope": "14N", "quadrupole_coupling_size_MHz": 2.03, "highest_NQR_line_MHz": 1.56}}}, "structure": {"cell": {"a": 6.824, "b": 8.034, "c": 9.302, "alpha": 74.74, "beta": 78.86, "gamma": 80.87}, "sites": [["C", "2i", 0.0761, 0.0514, 0.2755], ["C", "2i", 0.0798, 0.1703, 0.7276], ["C", "2i", 0.0995, 0.7089, 0.8974], ["C", "2i", 0.1328, 0.3502, 0.6825], ["C", "2i", 0.1583, 0.025, 0.8227], ["C", "2i", 0.1877, 0.764, 0.4392], ["C", "2i", 0.3176, 0.001, 0.916], ["C", "2i", 0.3486, 0.8523, 0.4715], ["C", "2i", 0.3529, 0.4054, 0.1991], ["H", "2i", 0.0339, 0.3543, 0.0924], ["H", "2i", 0.0003, 0.4441, 0.6973], ["H", "2i", 0.1307, 0.7035, 1.0091], ["H", "2i", 0.0832, 0.7149, 0.5411], ["H", "2i", 0.1727, 0.1329, 0.2995], ["H", "2i", 0.1992, 0.3813, 0.563], ["H", "2i", 0.2302, 0.6456, 0.8362], ["H", "2i", 0.2423, 0.3642, 0.7485], ["H", "2i", 0.255, 0.6549, 0.3898], ["H", "2i", 0.2671, 0.935, 0.0331], ["H", "2i", 0.2864, 0.9632, 0.52], ["H", "2i", 0.3588, 0.1266, 0.9158], ["H", "2i", 0.4362, 0.7594, 0.5503], ["H", "2i", 0.4513, 0.9202, 0.8763], ["H", "2i", 0.4529, 0.8988, 0.3688], ["H", "2i", 0.4899, 0.413, 0.9264], ["O", "2i", 0.2678, 0.3398, 0.3286], ["O", "2i", 0.3633, 0.3466, 0.0833], ["O", "2i", 0.4388, 0.5519, 0.1815], ["N", "2i", 0.0591, 0.8896, 0.8179], ["N", "2i", 0.0658, 0.8815, 0.3316]], "relaxed_in": "r²SCAN+rVV10", "starting_structure": "a measured one from the Crystallography Open Database"}, "ground_state": {"method": "r²SCAN+rVV10", "program": "dft", "energy_above_hull_meV_per_atom": 112, "magnetic_order": "none"}, "notes_on_the_results": {"notes": ["By Löwdin's projections, N1's p orbital along the axis of Vzz holds 1.45 electrons, and the two across it 1.19 each on average; N2's p orbital along the axis of Vzz holds 1.44 electrons, and the two across it 1.20 each on average. These counts move charge from anions to cations, so they compare only between sites with like neighbours, and to about 0.03 electron. In our tests such counts followed large changes of a gradient, but not always those of about 10%.", "Where the asymmetry is near 1, Vzz's sign and axis say little.", "The remaining notes are on the crystal's structure and ground state.", "Its volume ends 7% smaller than in the measured structure from which it began. The calculation leaves out thermal and zero-point expansion."]}, "run_times": {"this_property": ["r²SCAN+rVV10 single point with electric field gradients (60 atoms, 90 k-points): 13 s on 16 vCPUs (AMD EPYC).", "r²SCAN+rVV10 single point (60 atoms, 90 k-points): 54 s on 16 vCPUs (Intel Xeon).", "Together these used 18 vCPU-minutes."]}}